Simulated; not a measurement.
{"formula": "Y3Rh3Ga8", "space_group": "Immm", "property": "surface energy and work function", "of": {"face": "(1 0 0)", "termination": "Y3Rh3Ga8, with Y3Rh3Ga8 at 2.08 Å beneath it as cut"}, "method": {"name": "r²SCAN on a slab", "program": "dft", "known_error": "In our r²SCAN tests, work functions were 0.2 eV too low on average and up to 0.7 (37 faces of 16 crystals), and five elements' mean surface energies within 21% of measurement; compounds' are untested."}, "notes": ["The surface stress is rough: in our test on one face of a metal, it went from 0.8 to 1.9 N/m with the mesh and the thickness.", "The cut breaks 20.1 Y–Ga (3.03 to 3.22 Å), 6.7 Ga–Ga (2.62 Å), 6.7 Rh–Ga (2.57 Å), 6.7 Y–Rh (2.97 to 3.40 Å) and 3.3 Rh–Rh (3.01 Å) bonds per nm², for the two new faces together.", "The slab is bare and stoichiometric. A learned potential (PET-OMat) chose its cut and starting positions, from which r²SCAN relaxed it. A reconstruction may have been missed, and no other thickness was tried."], "structure": {"cell": {"a": 4.171, "b": 9.724, "c": 12.303}, "sites": [["Y", "2a", 0, 0, 0], ["Y", "4i", 0, 0, 0.3285], ["Rh", "2d", 0.5, 0, 0.5], ["Rh", "4h", 0, 0.2236, 0.5], ["Ga", "8l", 0, 0.2832, 0.122], ["Ga", "8l", 0, 0.3688, 0.3297]], "relaxed_in": "r²SCAN", "starting_structure": "a calculated one from the Materials Project", "slab": {"atoms": 70, "thickness_A": 10.4, "surface_cell": {"a": 9.72, "b": 12.3, "gamma": 90.0}}}, "values": {"surface_energy_J_per_m2": 1.45, "work_function_eV": 4.21, "tensile_surface_stress_averaged_over_directions_N_per_m": 2.0, "outer_atoms_move_out_from_slab_middle_A": {"Y": {"least": -0.25, "greatest": -0.04}, "Rh": {"least": -0.28, "greatest": -0.17}, "Ga": 0.19}}, "ground_state": {"method": "r²SCAN", "program": "dft", "energy_above_hull_meV_per_atom": 43, "magnetic_order": "none"}, "run_times": {"this_property": ["The learned potential PET-OMat, first guess at the structure, which DFT may not use (14 atoms): 10 s on 4 vCPUs (AMD EPYC).", "The learned potential PET-OMat, screening and relaxations of candidate slabs, 3 runs (at most 112 atoms): from 46 s (1 face) to 6.3 min (14 faces) on 16 vCPUs, summing to 7.9 min.", "r²SCAN relaxation in a fixed cell (28 atoms, 36 k-points, cell with vacuum, 7 steps): 98 s on 4 vCPUs (Intel Xeon 6975P-C).", "r²SCAN single point, 3 runs: from 75 s (28 atoms, 78 k-points, cell with vacuum) to 4.1 min (14 atoms, 819 k-points) on 4 vCPUs, summing to 7.4 min.", "r²SCAN relaxation in a fixed cell, 3 runs (cell with vacuum): from 66 s (70 atoms, 12 k-points, 5 steps) to 3.6 min (56 atoms, 25 k-points, 6 steps) on 16 vCPUs (AMD EPYC), summing to 6.1 min.", "r²SCAN single point, 5 runs: from 64 s (70 atoms, 30 k-points, cell with vacuum) to 2.8 min (56 atoms, 49 k-points, cell with vacuum) on 16 vCPUs (AMD EPYC), summing to 8.4 min.", "Together these used 6.6 vCPU-hours.", "These runs were for 4 cuts of its faces together."]}}